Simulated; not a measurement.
{"formula": "FeRhPt2", "space_group": "P4/mmm", "property": "Bader charges", "method": {"name": "r²SCAN, with Bader's analysis of the density", "program": "our DFT code", "known_error": "In our tests on over 100 crystals, our DFT code's and VASP's mean charges of an element differed by 0.01 e in the median, and by about 0.3 e at most, in perchlorates, where our DFT code's match a calculation with all the electrons."}, "notes": ["A Bader charge is not an oxidation state: in a salt it's usually smaller, and in an alloy it also counts how the atoms share the space.", "Our own script averages the atoms' charges, and gives any maximum of the density on a bond between two like atoms of a non-metal or metalloid to those atoms.", "Electrons between the atoms, as in an electride, count as an atom's unless the density has a maximum there.", "The values leave out spin–orbit coupling.", "The remaining notes are on the crystal's structure and ground state.", "r²SCAN can give a metal moments that are too large, or that the real one lacks, and can choose the wrong order."], "values": {"mean_charges_e": {"Fe": 0.97, "Rh": -0.04, "Pt": -0.46}, "mean_basin_volumes_Å3": {"Fe": 9.6, "Rh": 14.3, "Pt": 16.6}}, "structure": {"cell": {"a": 3.828, "c": 3.899}, "sites": [["Fe", "1a", 0, 0, 0], ["Rh", "1c", 0.5, 0.5, 0], ["Pt", "2e", 0, 0.5, 0.5]], "relaxed_in": "r²SCAN", "starting_structure": "a calculated one from the Open Quantum Materials Database"}, "ground_state": {"method": "r²SCAN", "program": "our DFT code", "energy_above_hull_meV_per_atom": 0, "magnetic_order": "ferromagnetic"}, "run_times": {"this_property": ["Our DFT code, r²SCAN single point with Bader charges (4 atoms, 3,456 k-points, spin-polarised): 78 s on 4 vCPUs (AMD EPYC)."]}}